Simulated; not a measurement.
{"material": "amorphous Si₅₀Al₃₆Ti₁₄ oxide", "nominal_atomic_percent": {"Al": 12.77, "O": 64.54, "Si": 17.73, "Ti": 4.96}, "how_its_cells_were_made": "The learned potential PET-MAD-S 1.6 cooled 6 melts of about 100 atoms (starting temperature 3900 to 4400 K) at 86 to 97 K/ps, with its pressure corrected to DFT's, to 45% of their starting temperature, and then to 300 K in a few ps. VASP, in r²SCAN+rVV10 without spin, then relaxed each glass's atoms and volume at 0 K. Springs kept the hot anions from pairing. So fast a quench leaves more disorder than a real glass has, and the composition may really crystallise or unmix.", "cell": "Number 3 of 6. One cell's values scatter about the glass's.", "atoms_in_the_cell": {"Al": 14, "O": 67, "Si": 18, "Ti": 5}, "structure": {"method": "A learned potential's quench, last relaxed in r²SCAN+rVV10 by our DFT code.", "cubic_cell_side_angstrom": 11.132, "positions_angstrom": {"Al": [[3.68, 10.39, 11.01], [1.05, 10.64, 7.76], [5.9, 8.95, 9.17], [6.93, 1.98, 2.89], [5.91, 4.1, 7.36], [0.82, 7.36, 7.53], [9.21, 9.86, 0.77], [1.77, 1.55, 10.04], [0.82, 9.65, 5.31], [1.9, 3.12, 3.38], [9.37, 3.3, 6.54], [0.26, 3.3, 0.55], [8.61, 4.71, 0.41], [5.71, 0.03, 4.29]], "O": [[11.13, 10.01, 1.12], [9.81, 8.57, 10.69], [2.31, 9.97, 4.49], [1.85, 11.02, 2.37], [0.64, 8.96, 6.85], [8.25, 1.27, 9.64], [2.79, 10.28, 7.56], [5.89, 10.01, 5.53], [8.73, 5.21, 2.08], [9.49, 10.72, 7.95], [0.72, 7.57, 1.73], [2.74, 6.25, 0.68], [6.68, 7.77, 10.11], [8.53, 2.66, 3.09], [6.7, 5.55, 0.22], [9.63, 3.12, 0.3], [9.05, 9.56, 2.47], [0.46, 4.95, 0.92], [9.44, 1.8, 5.56], [7.46, 7.45, 1.7], [0.27, 0.05, 6.12], [9.14, 7.31, 3.77], [0.85, 6.13, 6.32], [0.62, 7.04, 10.46], [5.81, 4.51, 9.01], [10.11, 3.1, 8.07], [9.19, 9.72, 5.11], [4.19, 0.42, 3.68], [6.58, 1.55, 4.78], [4.89, 7.52, 4.99], [10.42, 0.72, 3.41], [7.15, 1.44, 0.98], [1.95, 1.64, 4.31], [10.43, 4.08, 5.34], [7.5, 10.01, 0.41], [4.47, 5.43, 2.41], [1.09, 3.28, 9.78], [3.04, 3.24, 2.11], [2.43, 7.7, 8.3], [7.6, 3.44, 6.62], [4.2, 9.3, 9.66], [7.49, 3.42, 10.78], [6.7, 0.1, 2.84], [10.42, 7.19, 8.38], [6.94, 5.97, 3.91], [9.51, 0.63, 0.66], [2.4, 9.29, 0.56], [1.03, 1.29, 8.39], [6.92, 10.23, 8.76], [3.13, 7.87, 2.74], [4.99, 7.55, 0.93], [5.41, 2.44, 7.05], [4.8, 3.79, 0.27], [6.95, 7.52, 6.17], [0.29, 2.85, 2.49], [0.88, 1.63, 0.42], [0.82, 10.03, 9.44], [5.67, 3.11, 2.67], [9.27, 5.89, 10.45], [0.13, 8.92, 3.86], [7.63, 0.83, 7.03], [1.31, 3.64, 7.03], [3.17, 0.7, 10.29], [1.73, 4.43, 4.47], [5.04, 10.7, 0.86], [4.95, 8.57, 7.55], [5.58, 5.2, 6.11]], "Si": [[4.5, 3.86, 1.9], [3.85, 6.77, 1.75], [9.6, 8.86, 3.75], [6.75, 2.0, 6.32], [5.66, 8.53, 6.03], [6.12, 6.39, 5.23], [6.55, 11.0, 1.2], [3.4, 8.96, 8.21], [0.85, 4.64, 5.78], [8.09, 6.45, 2.85], [1.15, 6.34, 0.74], [6.08, 4.24, 10.55], [8.05, 0.16, 8.5], [10.1, 7.12, 9.92], [2.63, 0.3, 3.79], [8.49, 1.88, 0.01], [0.56, 2.91, 8.25], [6.49, 7.17, 0.44]], "Ti": [[1.72, 8.96, 2.49], [9.56, 0.03, 6.15], [10.08, 2.48, 3.82], [0.74, 9.04, 10.84], [0.08, 0.62, 1.78]]}}, "density": {"method": "The volume that VASP's r²SCAN+rVV10 gave after the learned potential's quench.", "known_error": "It was 4% from the measured density (root mean square) in 45 oxide glasses and dense films.", "g_per_cm3": 2.64}, "thermal_conductivity": {"method": "Calculated by the harmonic theory of Allen and Feldman, in r²SCAN+rVV10 without spin, by our plane-wave PAW DFT code. That relaxed the cell's atoms again at its volume, to 0.003 eV/Å, and found its force constants by perturbation theory, at 500 eV and Γ. They were interpolated to 4×4×4 wavevectors, with the long-ranged forces of the Born charges. A mode's diffusivity sums its couplings to the others by the heat flux, and we gave that sum's delta function a Gaussian's standard deviation of 1.4 meV, which is four spacings of the lower half of the modes. The modes have Bose–Einstein statistics, and the structure is frozen at every temperature. Anharmonicity, the long free paths of sound waves, any electrons' heat and a film's interfaces are left out.", "known_error": "It usually reads low, and it failed its check on films. For about 55 bulk oxide glasses at room temperature, it gave a median 0.8 of the measured value, and 0.65 to 1.1 for eight in ten. About a quarter of those were measured as diffusivities, which we multiplied by our own heat capacities. For 19 oxide and nitride films the median was 0.8 too, but that range was 0.5 to 1.6, and it predicted the changes between one laboratory's films no better than assuming none. In–Zn and In–Ga–Zn oxides read 0.45 to 0.75, and no oxide of Hf or Zr could be checked. Other temperatures are nearly unchecked, and the cold values can be much lower still, as Si₃N₄'s was at 100 K.", "at_300_k_w_per_m_k": 0.922, "along_x_y_and_z_at_300_k_w_per_m_k": [0.839, 0.904, 1.02], "by_temperature_w_per_m_k": {"100 K": 0.435, "150 K": 0.62, "200 K": 0.752, "250 K": 0.85, "300 K": 0.922, "400 K": 1.02, "500 K": 1.08, "600 K": 1.12}}, "dielectric_response": {"method": "Perturbation theory in r²SCAN+rVV10 by our DFT code, on a shifted 2×2×2 mesh, with the ions' part from the harmonic modes at Γ. One soft mode can dominate that part in a cell.", "known_error": "These weren't themselves checked against measurements. In 356 oxide cells both constants were a median 2% above those of a method in VASP, whose static constant erred by about 25% against measured oxides. That one was 1.6 to 1.8 times too high for five of nine films with much La or Zr, and only 0.4 to 0.6 of the four highest measured constants, those of Nb₂O₅, SrTa₂O₆, LaLuO₃ and a bismuth borate.", "electronic_dielectric_constant": 2.62, "static_dielectric_constant": 6.0, "mean_born_charges_e": {"Al": 2.76, "O": -1.73, "Si": 3.22, "Ti": 3.81}}, "run_times": ["r²SCAN+rVV10 relaxation, perturbation theory with a field and Allen–Feldman sums in our DFT code (104 atoms): 520 s on 16 vCPUs (AMD EPYC)."]}